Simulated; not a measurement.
{"formula": "CaAgBiTe3", "space_group": "P2_1/m", "property": "band gap under pressure", "method": {"name": "r²SCAN+rVV10, from cells of slightly less and more volume with the shape and atoms relaxed, at 0 K", "program": "dft", "known_error": "In our tests of r²SCAN on nine mostly stiff crystals without moments, the gap's dE/d ln V was on average 1.0 eV from the measured one and its dE/dP 7 meV per GPa, though a soft crystal's error per GPa can be many times that."}, "notes": ["The remaining notes are on the crystal's structure and ground state.", "The ground state's two gaps alone don't show whether spin–orbit coupling has inverted the bands.", "r²SCAN+rVV10 puts Cu's and Ag's filled d levels too high, so such a compound's gap is typically 0.6 to 1.1 eV too narrow, and can close.", "With spin–orbit coupling a gap in r²SCAN+rVV10 is usually too narrow, unless the bands are inverted, so it needn't be nearer the real one than the gap without."], "caution": "Some of these results are doubtful; see the notes after them.", "values": {"gap_slope_with_pressure_meV_per_GPa": 50.1, "gap_slope_with_log_volume_eV": -1.89, "least_direct_gap_slope_with_log_volume_eV": -3.1, "hydrostatic_bulk_modulus_GPa": 37.8}, "structure": {"cell": {"a": 8.813, "b": 4.363, "c": 9.788, "beta": 101.76}, "sites": [["Ag", "2e", 0.076, 0.25, 0.0784], ["Ca", "2e", 0.1798, 0.25, 0.7581], ["Bi", "2e", 0.6705, 0.25, 0.6613], ["Te", "2e", 0.0892, 0.25, 0.3765], ["Te", "2e", 0.5862, 0.25, 0.3394], ["Te", "2e", 0.7392, 0.25, 0.9926]], "relaxed_in": "r²SCAN+rVV10", "starting_structure": "a calculated one from the Alexandria database"}, "ground_state": {"method": "r²SCAN+rVV10", "program": "dft", "energy_above_hull_meV_per_atom": 64, "band_gap_eV": 1.16, "band_gap_with_spin_orbit_eV": 0.32, "magnetic_order": "none"}, "notes_on_the_results": {"notes": ["With 2% less and more volume (steps of 0.02 in ln V), and the shape and atoms relaxed, the pressure changes by +0.79 and −0.72 GPa, which is a bulk modulus of 37.8 GPa. Each 1% of volume changes a by 0.68%, b by 0.26% and c by 0.06%, and the angles too.", "The r²SCAN+rVV10 gap changes by +36 meV when squeezed and by −40 meV when stretched, so dE/d ln V is −1.89 eV and dE/dP is 50.1 meV per GPa.", "The least direct gap changes by +61 meV when squeezed and by −62 meV when stretched, so its dE/d ln V is −3.10 eV and its dE/dP is 82.0 meV per GPa.", "Spin–orbit coupling more than halves the gap in r²SCAN+rVV10, so these values, which leave it out, may be far off."]}, "run_times": {"this_property": ["r²SCAN+rVV10 relaxation in a fixed cell, 9 runs (12 atoms, 100 k-points): from 20 s (4 steps) to 56 s (7 steps) on 16 vCPUs (AMD EPYC), summing to 4.4 min.", "r²SCAN+rVV10 single point with band energies, 3 runs (12 atoms): from 11 s (30 k-points, bands at 48 k-points) to 16 s (30 k-points, bands at 57 k-points) on 16 vCPUs (AMD EPYC), summing to 39 s.", "Together these used 81 vCPU-minutes."]}}